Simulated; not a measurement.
{"formula": "Li2NiW2O8", "space_group": "P-1", "property": "band gap and magnetic moments under pressure", "method": {"name": "r²SCAN+U (U = 2.4 eV on Ni and 3 eV on W), from cells of slightly less and more volume with the shape and atoms relaxed, at 0 K", "program": "dft", "known_error": "In our tests of r²SCAN on nine mostly stiff crystals without moments, the gap's dE/d ln V was on average 1.0 eV from the measured one and its dE/dP 7 meV per GPa, though a soft crystal's error per GPa can be many times that, and those tests say nothing of a magnet's slopes."}, "notes": ["The slopes leave out spin–orbit coupling, which can change them.", "The remaining notes are on the crystal's structure and ground state.", "In our tests on oxides of divalent Mn or Ni, the gap in r²SCAN with a U was mostly too narrow, by up to 1.8 eV.", "r²SCAN+U can choose the wrong magnetic order, or give one to a crystal that really has none."], "caution": "Some of these results are doubtful; see the notes after them.", "structure": {"cell": {"a": 4.904, "b": 5.595, "c": 5.825, "alpha": 108.88, "beta": 91.48, "gamma": 115.45}, "sites": [["Li", "2i", 0.4684, 0.9315, 0.2549], ["Ni", "1a", 0, 0, 0], ["W", "2i", 0.2372, 0.4661, 0.6679], ["O", "2i", 0.012, 0.7526, 0.1883], ["O", "2i", 0.0484, 0.7211, 0.6683], ["O", "2i", 0.457, 0.2752, 0.5425], ["O", "2i", 0.466, 0.241, 0.0769]], "relaxed_in": "r²SCAN+U (U = 2.4 eV on Ni and 3 eV on W)", "starting_structure": "a measured one from the Crystallography Open Database"}, "values": {"gap_slope_with_pressure_meV_per_GPa": null, "gap_slope_with_log_volume_eV": null, "least_direct_gap_slope_with_log_volume_eV": 0.49, "log_moment_slope_with_log_volume": 0.02, "hydrostatic_bulk_modulus_GPa": 125}, "ground_state": {"method": "r²SCAN+U", "program": "dft", "energy_above_hull_meV_per_atom": 0, "band_gap_eV": 3.72, "band_gap_with_spin_orbit_eV": 3.69, "magnetic_order": "antiferromagnetic"}, "notes_on_the_results": {"notes": ["With 2% less and more volume (steps of 0.02 in ln V), and the shape and atoms relaxed, in the same magnetic order, the pressure changes by +2.64 and −2.35 GPa, which is a bulk modulus of 125 GPa. Each 1% of volume changes a by 0.33%, b by 0.37% and c by 0.35%, and the angles too.", "The r²SCAN+U gap changes by −19 meV when squeezed and by −1 meV when stretched. Those make no single slope, as the top of the valence bands moves to another k-point when stretched. The squeezed side alone gives a dE/d ln V of 0.96 eV and the stretched side −0.03, and neither counts as a result.", "The least direct gap changes by −13 meV when squeezed and by +6 meV when stretched, so its dE/d ln V is 0.49 eV and its dE/dP is −3.9 meV per GPa. The two sides differ, so that slope is rough.", "The integral of the spin density's size, which is 0.16 μB per atom, changes by −0.04% when squeezed and by +0.03% when stretched, so d ln m/d ln V is 0.02.", "A slope of under 1 eV in the volume is within the method's error, so even its sign is unsure."]}, "run_times": {"this_property": ["r²SCAN+U relaxation in a fixed cell, 9 runs (26 atoms, 160 k-points, spin-polarised): from 54 s (5 steps) to 83 s (6 steps) on 16 vCPUs (AMD EPYC), summing to 11 min.", "r²SCAN+U single point with band energies, 3 runs (26 atoms, 160 k-points, spin-polarised): from 35 s (bands at 65 k-points) to 42 s (bands at 95 k-points) on 16 vCPUs (AMD EPYC), summing to 1.9 min.", "Together these used 3.4 vCPU-hours."]}}